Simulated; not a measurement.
{"title": "The binding of Cl–H pairs in Mo", "host": {"structure": "body-centred cubic", "space_group": "Im-3m (229)", "sites_in_the_supercell": 108, "its_shortest_side_Å": 13.4}, "method": "Plane-wave PAW DFT in VASP 6.6.1, at 0 K and with no zero-point energy, in one periodic supercell of the ideal crystal. The learned potential PET-MAD proposed starts, and r²SCAN relaxed them. PBEsol and RPBE are single points on those structures, scaled to each one's own volume, and might themselves prefer others. All three share r²SCAN's corrections for a denser k-mesh and for elastic images. Relaxations were at a fixed lattice, at 420 eV on a 2×2×2 Γ-centred mesh. The pairs' began shaken, and any symmetry that they nearly ended with was then made exact. The guests' values are from final single points at 500 eV, on a 3×3×3 Γ-centred mesh, with Gaussian smearing of 0.2 eV extrapolated to none. The denser mesh is 5×5×5 Γ-centred, with r²SCAN's density held, so VASP warns of its stress and forces, which aren't used. The potential relaxed 73 placings of the pair, and r²SCAN 4 of those: the nearest few, and the potential's lowest. So a lower form, or a bound one further apart, can have been missed. Sites are compared without the correction for images, with a replaced atom going to the bulk. No run with a guest had spin.", "definitions": "A binding energy is the total energy of the two lone guests' cells, less that of the pair's cell and the perfect one, so it's positive where they attract. It's corrected for each cell's elastic energy with its periodic images, by point dipoles in an anisotropic continuum, from r²SCAN's stresses and stiffness in all three methods. Each guest is on the site that r²SCAN found lowest for it alone, of those listed as tried, and may shift in a pair. Only the lowest place of each sort is given, and another, such as a second kind of void, can lie within 0.03 eV. The host lacks only the atoms that the guests replace. No further vacancy, antisite or third guest takes part, and nothing precipitates, though any of those may lie far lower. Spins are collinear, with no spin–orbit coupling. A relaxation volume is that by which the free crystal would swell, and a moment is that in the atom's own sphere. A guest's neighbours are the host's atoms up to 0.35 Å beyond its nearest. A lone guest's offset of under 0.1 Å from its site may only be left from a shaken start.", "lab_check": "Pairs of a substitutional and an interstitial guest missed our mark against measurements. For O with Ti, V and Ta in Nb, r²SCAN binds too weakly by 0.19, 0.14 and 0.24 eV (27, 25 and 80%), so its mean error is 37% of their mean binding, where the mark was 30%. The signs and the order are right. Those measurements (Lauf and Altstetter, Acta Metall. 27, 1979) rest on a model of trapping in alloys of a few per cent. No other host, and no interstitial but O, was checked.", "known_errors": "The cell's size is probably the largest error. Going from 108 to 256 atoms moved r²SCAN's binding energy of the closest pair by 0.004 eV (2%) for Al–Al in Cu and 0.005 (10%) for Cu–Cu in Al, but by 0.08 (48%) for Ti–O in Al, whose greatest fell by 0.06 (60%). So one of under about 0.1 eV may be the cell's, even where the methods agree. Relaxing at the coarser settings can leave 0.02 eV, which is 20% of a weak binding of 0.1 eV. In five cases, denser meshes moved r²SCAN's by up to 0.024 eV (at most 14% of a case's largest), and the other two methods', with the shared correction, by up to 0.04 (at most 42%). In two, a higher cutoff with harder datasets moved them by up to 0.008 eV (5%). Those tests moved a lone guest's relaxation volume by up to 1.3 Å³ (20%). A harder search with the same potential, from another seed, found no lower pair in 6 of 6 cases. All these tests were in Al or Cu, but for one of the self-consistent mesh in Mo. Halving the smearing moves a binding energy by 0.005 eV on average (5% of a weak one), and by up to 0.025. No second code has repeated these values.", "host's_volume_per_atom_Å³": {"r²SCAN": 15.7, "PBEsol": 15.36, "RPBE": 16.04}, "lone_guests_in_r²SCAN": {"Cl": {"site": "in place of Mo", "other_sites_tried_eV_above_it": {"between the sites": 3.0}, "neighbours_Å": "4 Mo at 2.52, 1 Mo at 2.83", "off_its_site_Å": 0.4, "Bader_charge": -0.79, "relaxation_volume_Å³": 1.0, "principal_elastic_dipoles_eV": [1.4, 1.8, 1.8]}, "H": {"site": "between the sites", "other_sites_tried_eV_above_it": {"off-centre in a vacancy of Mo": 2.04}, "neighbours_Å": "4 Mo at 1.84", "Bader_charge": -0.53, "relaxation_volume_Å³": 3.1, "principal_elastic_dipoles_eV": [4.8, 5.4, 5.4]}}, "pairs": [{"distance_Å": 2.17, "binding_energy_eV": {"r²SCAN": 0.517, "PBEsol": 0.44, "RPBE": 0.436}, "of_which_the_corrections_eV": {"for_images": 0.003, "to_the_densest_mesh": -0.028}, "r²SCAN": {"shared_neighbours": 0, "change_in_relaxation_volume_Å³": 0.4, "host's_largest_move_Å": 0.08, "Cl": {"neighbours_Å": "2 Mo at 2.40, 2 Mo at 2.55, 1 Mo at 2.67", "off_its_site_Å": 0.59, "Bader_charge": -0.78}, "H": {"neighbours_Å": "2 Mo at 1.84, 1 Mo at 1.85", "Bader_charge": -0.44}}}, {"distance_Å": 2.2, "binding_energy_eV": {"r²SCAN": 0.663, "PBEsol": 0.576, "RPBE": 0.557}, "of_which_the_corrections_eV": {"for_images": 0.003, "to_the_densest_mesh": -0.033}, "r²SCAN": {"shared_neighbours": 0, "change_in_relaxation_volume_Å³": 0.4, "host's_largest_move_Å": 0.09, "Cl": {"neighbours_Å": "2 Mo at 2.42, 2 Mo at 2.46, 1 Mo at 2.56", "off_its_site_Å": 0.69, "Bader_charge": -0.79}, "H": {"neighbours_Å": "1 Mo at 1.84, 2 Mo at 1.94", "Bader_charge": -0.43}}}, {"distance_Å": 2.89, "binding_energy_eV": {"r²SCAN": 0.34, "PBEsol": 0.287, "RPBE": 0.295}, "of_which_the_corrections_eV": {"for_images": 0.003, "to_the_densest_mesh": -0.015}, "r²SCAN": {"shared_neighbours": 0, "change_in_relaxation_volume_Å³": 0.3, "host's_largest_move_Å": 0.13, "Cl": {"neighbours_Å": "2 Mo at 2.49, 2 Mo at 2.54, 1 Mo at 2.81", "off_its_site_Å": 0.42, "Bader_charge": -0.79}, "H": {"neighbours_Å": "2 Mo at 1.80, 1 Mo at 1.87, 1 Mo at 1.98", "Bader_charge": -0.54}}}, {"distance_Å": 3.29, "binding_energy_eV": {"r²SCAN": 0.026, "PBEsol": 0.049, "RPBE": 0.035}, "of_which_the_corrections_eV": {"for_images": 0.001, "to_the_densest_mesh": -0.019}, "r²SCAN": {"shared_neighbours": 1, "change_in_relaxation_volume_Å³": -0.2, "host's_largest_move_Å": 0.12, "Cl": {"neighbours_Å": "1 Mo at 2.52, 1 Mo at 2.53, 2 Mo at 2.54", "off_its_site_Å": 0.36, "Bader_charge": -0.79}, "H": {"neighbours_Å": "1 Mo at 1.83, 1 Mo at 1.84, 2 Mo at 1.85", "Bader_charge": -0.52}}}], "greatest_binding_energy_of_these_eV": {"r²SCAN": 0.663, "PBEsol": 0.576, "RPBE": 0.557}, "the_methods'_agreement": {"r²SCAN's_lowest_form_within_0.15_Å_of_the_closest": "attracts in r²SCAN, PBEsol and RPBE", "each_method's_lowest_form": "attracts in r²SCAN, PBEsol and RPBE", "methods_that_prefer_another_form_than_r²SCAN's_by_over_0.02_eV": "none"}, "pairing_constant": {"about": "The number of pairs over the product of the lone guests' numbers, all three counted per host atom, in a dilute solution at equilibrium. It's summed over the listed forms that bind, each by its number of orientations, and has no vibrational or magnetic entropy, so it's good only to an order of magnitude at best. It's less sure where a lone guest rattles on its site, as F does in Cu, whose 24 orientations could as well count as one. The guests may not move fast enough to reach it.", "log10_at_100_°C": {"r²SCAN": 8.8, "PBEsol": 7.6, "RPBE": 7.4}, "log10_at_400_°C": {"r²SCAN": 4.8, "PBEsol": 4.2, "RPBE": 4.0}}, "atoms_near_r²SCAN's_lowest_pair_Å": "Cl 0.00 0.00 0.00; H 0.00 2.12 0.59; Mo 0.00 3.87 0.03; Mo 1.61 2.27 1.65; Mo -1.61 2.27 1.65; Mo 1.61 -0.89 -1.57; Mo -1.61 -0.89 -1.57; Mo -1.60 -0.89 1.65; Mo 1.60 -0.89 1.65; Mo 0.00 -2.56 0.04; Mo -1.60 2.28 -1.56; Mo 1.60 2.28 -1.56; Mo 0.00 0.71 3.25; Mo 0.00 3.85 3.21; Mo 0.00 0.72 -3.16; Mo 3.20 0.72 0.04; Mo -3.20 0.72 0.04", "run_times": ["a reference's energy against its size, by r²SCAN in VASP (1 atoms): 62 s on 32 vCPUs (AMD EPYC).", "a reference's energy against its size, by PBEsol in VASP (1 atoms): 46 s on 32 vCPUs (AMD EPYC).", "a reference's energy against its size, by RPBE in VASP (1 atoms): 48 s on 32 vCPUs (AMD EPYC).", "a relaxation by r²SCAN at the quick settings, in VASP, 14 runs (108 to 109 atoms): 2,053 to 18,753 s each on 32 vCPUs (AMD EPYC, Intel Xeon).", "the strained host, for its stiffness, by r²SCAN in VASP, 6 runs (1 atoms): 311 to 1,766 s each on 32 vCPUs (AMD EPYC).", "tests of the perfect cell for a distortion and a moment, by r²SCAN in VASP (108 atoms): 12,443 s on 32 vCPUs (AMD EPYC).", "a single point by r²SCAN at the final settings, and on a denser mesh with its density held, in VASP, 10 runs (108 to 109 atoms): 3,344 to 15,672 s each on 32 vCPUs (AMD EPYC, Intel Xeon).", "a search with the learned potential PET-MAD, 9 runs: 49 to 267 s each on 8 vCPUs (AMD EPYC).", "a single point by PBEsol at the final settings, in VASP, 7 runs (108 to 109 atoms): 833 to 2,422 s each on 32 vCPUs (AMD EPYC, Intel Xeon).", "a single point by RPBE at the final settings, in VASP, 7 runs (108 to 109 atoms): 1,012 to 2,565 s each on 32 vCPUs (AMD EPYC, Intel Xeon)."]}